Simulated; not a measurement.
{"formula": "RbLi2TeI", "space_group": "I4mm", "property": "relaxed structure and formation energy", "method": {"name": "r²SCAN+rVV10", "program": "dft"}, "notes": ["A learned potential took the relaxation's first steps, and DFT finished it. No distortion of lower symmetry was looked for, except any that an order of spins or orbitals brings, so the crystal may be unstable against one.", "The values with spin–orbit coupling rest on a further run, with no atom moved. All the others leave it out.", "The hull is built from a list of measured and predicted phases of these elements, in the same method. Most of those were relaxed by a learned potential and then loosely by DFT, which in a few left the potential's cell as it was.", "Our list of phases has no other structure of this formula, so none was compared.", "The gap in r²SCAN+rVV10 is typically 20 to 30% too narrow, by our tests.", "With spin–orbit coupling a gap in r²SCAN+rVV10 is usually too narrow, so it needn't be nearer the real one than the gap without."], "structure": {"cell": {"a": 4.573, "c": 14.98}, "sites": [["Rb", "2a", 0, 0, 0], ["Li", "4b", 0, 0.5, 0.2248], ["Te", "2a", 0, 0, 0.6295], ["I", "2a", 0, 0, 0.3432]], "relaxed_in": "r²SCAN+rVV10", "before_relaxation": {"source": "a calculated one from the Alexandria database", "space_group": "I4mm", "cell": {"a": 4.644, "c": 15.409}, "sites": [["Rb", "2a", 0, 0, 0], ["Li", "4b", 0, 0.5, 0.2182], ["Te", "2a", 0, 0, 0.6241], ["I", "2a", 0, 0, 0.332]]}}, "values": {"formation_energy_eV_per_atom": -1.331, "energy_above_hull_meV_per_atom": 60, "cohesive_energy_eV_per_atom": 2.94, "band_gap_eV": 3.15, "gap_is_direct": false, "least_direct_gap_eV": 3.29, "density_g_per_cm3": 3.75, "volume_Å3_per_atom": 31.33, "magnetic_order": "none", "formation_energy_with_spin_orbit_eV_per_atom": -1.322, "band_gap_with_spin_orbit_eV": 3.04, "least_direct_gap_with_spin_orbit_eV": 3.06, "dimensions_of_bonding": 3, "is_polar": true, "nearest_neighbours_Å": {"Li–Te": 2.7, "Li–I": 2.89, "Rb–Te": 3.77}, "neighbours": {"Rb": "4 Te at 3.77 Å and 4 I at 4.00 Å [RbTe₄I₄ cube]", "Li": "2 Te at 2.70 Å and 2 I at 2.89 Å [LiTe₂I₂ tetrahedron, angles 104 to 116°]", "Te": "4 Li at 2.70 Å and 4 Rb at 3.77 Å", "I": "4 Li at 2.89 Å and 4 Rb at 4.00 Å"}, "shortest_distances_of_other_pairs_Å": {"Li–Li": 3.23}, "lowest_mixture_of_other_formulas": [{"formula": "Li2Te", "space_group": "Fm-3m", "share_of_atoms": 0.6, "formation_energy_eV_per_atom": -1.178, "structure_is_from": "the Materials Project"}, {"formula": "RbI", "space_group": "Fm-3m", "share_of_atoms": 0.4, "formation_energy_eV_per_atom": -1.71, "structure_is_from": "the Materials Project"}], "energy_above_that_mixture_meV_per_atom": 60}, "notes_on_the_results": {"notes": ["Through its 2 Te and 2 I, Li shares edges with 4 Li, and corners with 4 Li (Li–Te/I–Li 104 to 116°). That count leaves out Rb.", "The formation energy is relative to bcc Rb, bcc Li, trigonal Te and solid I₂.", "No moments survive from a start with parallel spins.", "The band gap is indirect, from a point near k = (0.43, 0, 0.92) to Γ. The least direct gap lies at Γ. Here k is in the reciprocal axes of the conventional cell."], "on_the_method": {"known_error": "On compounds with a large volume per atom in our tests, it missed measured formation enthalpies by 0.06 eV per atom and volumes by 1.7% on average. Its competing phases and elements may have used any of our builds. Put on one zero, their energies agreed within 0.13 meV per atom in nine of ten, but about one magnetic run in fifty ended in another state."}}, "run_times": {"relaxation_and_ground_state": ["The learned potential PET-MAD, first guess at the structure, which DFT may not use (5 atoms): 13 s on 4 vCPUs (AMD EPYC).", "r²SCAN+rVV10 single point, 3 runs (5 atoms): from 5 s (36 k-points) to 17 s (243 k-points) on 4 vCPUs (Intel Xeon), summing to 31 s.", "r²SCAN+rVV10 relaxation (5 atoms, 75 k-points, 6 steps): 11 s on 4 vCPUs (Intel Xeon).", "r²SCAN+rVV10 single point with band energies, 2 runs (5 atoms, 75 k-points): 9 s (bands at 13 k-points) and 10 s (bands at 55 k-points) on 4 vCPUs (Intel Xeon).", "r²SCAN+rVV10+SOC single point with band energies (5 atoms, 36 k-points, bands at 9 k-points): 13 s on 4 vCPUs (Intel Xeon).", "r²SCAN+rVV10+SOC single point with band energies (5 atoms, 36 k-points, with a search for the band edges over many further k-points): 5 s on 16 vCPUs (Intel Xeon).", "Together these used 7.1 vCPU-minutes."]}}